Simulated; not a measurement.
{"formula": "Y6SbP3Se2", "space_group": "C2/m", "property": "optical response and colour of a metal", "method": {"name": "r²SCAN", "program": "dft", "known_error": "In our tests on 21 metals, its reflectance near 633 nm missed the measured one by 4 percentage points in the median, but by 19 to 28 in copper, TiN and AuAl₂, and in an earlier test by 38 in VN."}, "notes": ["The spectrum is that of independent particles, without local fields or spin–orbit coupling. The free electrons' damping isn't calculated, but taken as 0.1 eV. The transitions between bands are smeared by 0.1 eV, and their lifetimes, which would smooth peaks and dips, are left out.", "A reflectance is a flat surface's at normal incidence, and the colour is that of its mirror reflection in daylight. They and ε are means over polarisations. The film is free-standing and has that mean ε, and the sunlight is AM1.5G. The sphere is far smaller than the wavelength, and a value for a range is a mean over photon energy.", "The lowest plasmon is taken as the first energy at which ε₁ rises through zero with an ε₂ under 2, or under 5 if that zero is sharp. The strongest peak of energy loss can lie far higher. Over 8 eV ε₁ often grazes zero, so the plasmon can be many eV wide, and another zero could have counted. Its energy hasn't been tested against measurement."], "structure": {"cell": {"a": 17.929, "b": 4.079, "c": 8.248, "beta": 104.1}, "sites": [["Y", "4i", 0.1625, 0, 0.5947], ["Y", "4i", 0.1728, 0, 0.0734], ["Y", "4i", 0.4963, 0, 0.2651], ["Sb", "2a", 0, 0, 0], ["P", "2c", 0, 0, 0.5], ["P", "4i", 0.3329, 0, 0.1685], ["Se", "4i", 0.3314, 0, 0.6632]], "relaxed_in": "r²SCAN", "starting_structure": "a calculated one from the Alexandria database"}, "values": {"unscreened_plasma_energy_of_free_electrons_eV": 3.92, "least_unscreened_plasma_energy_over_polarisations_eV": 3.55, "polarisation_of_plasmon_and_onset": "in the direction in which the crystal conducts best", "lowest_plasmon_eV": 16.29, "interband_onset_eV": null, "reflectance_percent": {"450 nm": 30, "550 nm": 27, "633 nm": 25, "650 nm": 25}, "permittivity_at_633_nm": {"ε1": 6.3, "ε2": 4.9}, "interband_ε2": {"0.5 eV": 3.9, "0.75 eV": 1.5, "1 eV": 1.4, "1.25 eV": 2.6, "1.5 eV": 2.7, "2 eV": 4.7, "3 eV": 8.0, "5 eV": 8.3}, "colour_CIELAB": {"L*": 59, "a*": 0, "b*": -6, "C*": 6}, "sunlight_absorbed_by_an_opaque_piece_percent": 64, "daylight_through_a_10_nm_film_percent": 57, "width_of_hyperbolic_range_eV": 0.0, "absorption_of_a_small_sphere_in_water_um2_per_um3": {"400 to 700 nm": 10, "700 to 1350 nm": 15}, "mean_interband_ε2_from_800_to_2500_nm": 2.1}, "ground_state": {"method": "r²SCAN", "program": "dft", "energy_above_hull_meV_per_atom": 20, "magnetic_order": "none"}, "notes_on_the_results": {"notes": ["The free electrons' plasma energy is 3.92 eV (4.2 along b, 4.0 at 45° from a and 3.6 at 31° from c). The plasmon is given for light polarised in the direction in which the crystal conducts best. That polarisation's ε₁ first rises through zero at 1.38 eV, but with an ε₂ of 3.5 that is too damped to count as a plasmon. With such a loss a zero counts only if its width is under a fifth of its energy, and this one's width is 0.49 eV. The lowest zero that is sharp, or has little loss, is the plasmon at 16.29 eV.", "Up to 8 eV, the mean ε₂ of the transitions between bands has a local peak of 8.6 at 4.6 eV. For light polarised in the direction in which the crystal conducts best, the ε₂ of the transitions between bands is already over 1 at 0.3 eV, the lowest energy that is looked at, so no onset is given. A clear window, in which it stays under 1 just above the plasmon, is looked for only where the plasmon lies under 5 eV.", "At 633 nm, depending on the polarisation, the reflectance runs from 23 to 29%, a contrast of 7 points by the unrounded values.", "Between 0.5 and 5 eV, a small sphere of it in water absorbs with its most prominent peak at 1.15 eV, where its cross-section for each volume is 28 μm² per μm³ and ε is −3.5 + 2.5i for the polarisation that absorbs most. By 5 eV that cross-section has risen further, to 41. The sphere's plasmon needs ε₁ near −3.5 and a small ε₂.", "From 1.06 eV to 1.37 eV, ε₁ is negative for one polarisation and positive for another, and that is the widest of several such stretches. But to count as hyperbolic it has to be larger in size than ε₂ in both, and no such range is 0.05 eV wide. Within that stretch it comes nearest at 1.19 eV, where ε is −2.6 + 2.4i at 46° from a and 3.0 + 3.0i at 32° from c."]}, "run_times": {"this_property": ["r²SCAN single point with independent-particle optics (12 atoms, 240 k-points, 120-point k-mesh for the optics, 177 bands, k·p interpolation between the k-points): 71 s on 16 vCPUs (Intel Xeon)."]}}